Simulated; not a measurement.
{"formula": "RuIr3O8", "space_group": "Immm", "property": "a calculation that gave no result", "of": {"calculation": "the phonons' Boltzmann equation", "settings": {"functional": "r2SCAN", "temperature": 300, "grain": 100}}, "method": {"name": "the phonons' Boltzmann equation, for the crystal as relaxed in r²SCAN", "program": "dft"}, "notes": ["The remaining notes are on the crystal's structure and ground state.", "Without a U, r²SCAN can turn an insulating oxide or halide with moments into a metal.", "The magnetic orders were compared without spin–orbit coupling, which is strong on Ru, and can change which is lowest.", "r²SCAN can give a metal moments that are too large, or that the real one lacks, and can choose the wrong order."], "structure": {"cell": {"a": 6.301, "b": 6.342, "c": 6.346}, "sites": [["Ru", "2a", 0, 0, 0], ["Ir", "2b", 0, 0.5, 0.5], ["Ir", "4f", 0.2509, 0.5, 0], ["O", "4i", 0, 0, 0.3077], ["O", "4j", 0.5, 0, 0.3081], ["O", "8n", 0.2493, 0.1918, 0]], "relaxed_in": "r²SCAN", "starting_structure": "an ordered model of a disordered alloy, made by putting other elements into a structure from the Materials Project or the Crystallography Open Database and relaxing it with the learned potential PET-OMat"}, "ground_state": {"method": "r²SCAN", "program": "dft", "energy_above_hull_meV_per_atom": 0, "magnetic_order": "ferromagnetic"}, "notes_on_the_results": {"notes": ["The conductivity isn't settled, since in 1 of the first 2 pairs of displaced supercells the electrons settled with other magnetic moments than the crystal's at rest. The supercells have other k-points and another smearing than the ground state, which can change a metal's moments too."]}, "run_times": {"this_calculation": ["Drawing of randomly displaced supercells: 1 s on 4 vCPUs (Intel Xeon).", "r²SCAN single point, 4 runs (spin-polarised): from 45 s (36 atoms, 45 k-points) to 1.9 min (60 atoms, 36 k-points) on 16 vCPUs (AMD EPYC), summing to 5.2 min.", "Together these used 82 vCPU-minutes."]}}